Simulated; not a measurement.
{"formula": "Nb2FeRu5B2", "space_group": "P4/mbm", "property": "magnetocrystalline anisotropy and orbital moments", "method": {"name": "r²SCAN with spin–orbit coupling, in the projected form, by second variation, summed by tetrahedra, without the spins' canting", "program": "dft", "known_error": "On 20 ferromagnetic metals in our tests, given their measured structures and orders, it had the measured easy direction for 16 and the anisotropy constant within a factor of two for 10, but another order can reverse its sign. r²SCAN has no unique form for spins that can tilt. On 60 random magnets with small cells, in the DFT code but with smearing, older PAW data and coarser k-meshes, the spin–orbit part in its multicollinear form, which we trust less, differed from the projected form's by a median of 21%, and had the other sign for 6."}, "notes": ["The anisotropy is for 0 K, and includes the dipolar energy. We haven't tested the orbital moments against measurements.", "An element's sites are numbered as they come in the structure.", "The remaining notes are on the crystal's structure and ground state.", "r²SCAN can give a metal moments that are too large, or that the real one lacks, and can choose the wrong order."], "caution": "Some of these results are doubtful; see the notes after them.", "values": {"anisotropy_constant_MJ_per_m3": 0.22, "anisotropy_energy_meV_per_magnetic_atom": 0.18, "easy_axis": "c", "direction_is_clear_of_the_k_point_error": true, "orbital_moments_μB": {"spins along c": {"Fe": 0.055, "Ru2": 0.001}, "spins along a": {"Fe": 0.055, "Ru2": 0.006}}}, "structure": {"cell": {"a": 9.225, "c": 2.984}, "sites": [["Nb", "4g", 0.1764, 0.6764, 0], ["Fe", "2a", 0, 0, 0], ["Ru", "2c", 0, 0.5, 0.5], ["Ru", "8j", 0.0713, 0.2141, 0.5], ["B", "4g", 0.3752, 0.8752, 0]], "relaxed_in": "r²SCAN", "starting_structure": "a calculated one from the Alexandria database"}, "ground_state": {"method": "r²SCAN", "program": "dft", "energy_above_hull_meV_per_atom": 0, "magnetic_order": "antiferromagnetic"}, "notes_on_the_results": {"notes": ["In the calculated order, spins are parallel out to 5.97 Å, and opposed in all of the Fe–Fe pairs at 6.52 Å and in all at 7.17 Å. The real crystal's pattern can be another.", "Spin–orbit coupling is added to the collinear state by second variation. In r²SCAN the spin moments within atomic spheres are Fe ±3.21, Ru2 ±0.18 μB.", "The easy axis is c. Spins at right angles to it, along a, cost 0.177 meV per magnetic atom more, so K = 0.223 MJ/m³, to within about 0.044 from the k-points and how they are summed.", "In meV per magnetic atom, the energy along a less that along c is made of +0.028 from spin–orbit coupling in second variation with smearing, +0.070 from removing the smearing and +0.078 from the dipolar fields between the atoms (without a sample's shape). Half the change in each element's spin–orbit energy is Nb −0.166, Fe −0.264, Ru +0.441, B +0.000. That splits what two elements cause together equally between them, and would add up to the first part if second order were exact. The shares leave out what removing the smearing adds, so they are at best a rough guide to which element causes the anisotropy.", "Orbital moments are means over a site's atoms, projected on orthogonalised (Löwdin) atomic orbitals, in second variation, and positive where parallel to the atom's spin.", "The elements' parts nearly cancel, so second variation may be far off a self-consistent result.", "The dipolar part is summed over the spin density of the run without spin–orbit coupling. It leaves out each atom's field on itself, taking an atom to be all the points that lie nearest to it.", "In its projected form, r²SCAN sees the spin density only along the direction that is being tested, so a tilt of the spins away from that direction has no exchange field. Symmetry lets the spins cant when they lie along some of these directions. The projected form leaves out the energy of that canting, which can exceed the whole anisotropy, and reverse its sign.", "By the DFT code's own check, second variation's spin–orbit part may be off even in sign, through terms of higher order in the coupling or too coarse a k-mesh.", "The finest k-mesh has 1,296 points. The directions' energies are summed on it by tetrahedra, which have no smearing but converge more slowly with the k-mesh. The density, the spin and orbital moments and the elements' shares have a Gaussian smearing of 0.1 eV. The PAW data and the cutoff, of 561 eV, are the defaults of the DFT code."]}, "run_times": {"this_property": ["r²SCAN single point (20 atoms, 162 k-points, spin-polarised): 22 s on 8 vCPUs (Intel Xeon).", "NumPy and SciPy, dipolar sum over the spin density: 8 s on 8 vCPUs (Intel Xeon).", "r²SCAN single point with force-theorem magnetic anisotropy, continued from the converged state (20 atoms, 162 k-points, 1,296-point k-mesh for the non-self-consistent bands, spin-polarised): 5.4 min on 8 vCPUs (Intel Xeon).", "Together these used 47 vCPU-minutes."]}}